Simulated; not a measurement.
{"formula": "Ba2RhC2", "space_group": "P-3m1", "property": "Bader charges", "method": {"name": "r²SCAN, with Bader's analysis of the density", "program": "our DFT code", "known_error": "In our tests on over 100 crystals, our DFT code's and VASP's mean charges of an element differed by 0.01 e in the median, and by about 0.3 e at most, in perchlorates, where our DFT code's match a calculation with all the electrons."}, "notes": ["A Bader charge is not an oxidation state: in a salt it's usually smaller, and in an alloy it also counts how the atoms share the space.", "Our own script averages the atoms' charges, and gives any maximum of the density on a bond between two like atoms of a non-metal or metalloid to those atoms.", "Electrons between the atoms, as in an electride, count as an atom's unless the density has a maximum there."], "structure": {"cell": {"a": 5.058, "c": 5.321}, "sites": [["Ba", "2d", "1/3", "2/3", 0.2706], ["Rh", "1a", 0, 0, 0], ["C", "2c", 0, 0, 0.378]], "relaxed_in": "r²SCAN", "starting_structure": "a calculated one, made by putting other elements into a structure from the Materials Project or the Crystallography Open Database and relaxing it with the learned potential PET-OMat"}, "values": {"mean_charges_e": {"Ba": 1.19, "Rh": -0.74, "C": -0.82}, "mean_basin_volumes_Å3": {"Ba": 29.2, "Rh": 29.8, "C": 14.8}}, "ground_state": {"method": "r²SCAN", "program": "our DFT code", "energy_above_hull_meV_per_atom": 0, "magnetic_order": "none"}, "run_times": {"this_property": ["Our DFT code, r²SCAN single point with Bader charges (5 atoms, 900 k-points): 14 s on 4 vCPUs (AMD EPYC)."]}}